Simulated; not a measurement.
{"formula": "K5Na3Mo4O16", "space_group": "P1", "property": "point defect", "of": {"defect": "K on Na's site", "site": ["Na", "1a", 0.3369, 0.6683, 0.6787]}, "method": {"name": "DD-RSH-CAM supercell at one k-point, with the atoms held where r²SCAN left them after a search in PBEsol, and corrected for its size", "program": "VASP 6.6.1, with our DFT code for the band gap and the permittivities, and pydefect 0.10.1 for the correction"}, "notes": ["VASP then ran DD-RSH-CAM on three of the defect's structures and on the perfect cell, with the atoms held. Those are the states that were stable in r²SCAN or might become so, and the hybrid hasn't tested any other charge. The valence-band top is the perfect cell's highest level, moved by r²SCAN's step from its k-point to the true top, and the gap of 8.5 eV is DD-RSH-CAM's by our DFT code. DD-RSH-CAM's share of exact exchange falls from 100% at short range to 37% at long range, which is the inverse of the crystal's electronic permittivity, and is half way between at 0.4 Å. Where a band edge is made of d levels whose shell isn't full, DD-RSH-CAM's gap can be far too wide: by 1 to 3 eV in the monoxides from MnO to NiO (Liu et al., 2020, J. Phys.: Condens. Matter 32, 015502). In our tests it is 0.7 eV too wide in TiO₂, whose shell is empty, and in LiCoO₂, whose cobalt has no moment, it is 6.5 eV where HSE06 gives 4.2.", "An electron that might trap itself beside it wasn't sought. This K has no valence electron left to give once the defect's charge is 0, so at +2 the further holes are on the host's atoms. Only the nearest neighbours are listed, so longer bonds may be left out.", "The remaining notes are on the crystal's structure and ground state.", "In a wide-gap oxide of Ti, V, Nb, Ta, Mo or W, the gap in r²SCAN is typically 0 to 15% below the measured edge of absorption, by our tests."], "caution": "Some of these results are doubtful; see the notes after them.", "values": {"host_band_gap_eV": 8.45, "stable_charges": [2, 1, 0], "transition_levels": [{"charges": "+2/+1", "above_valence_band_eV": 1.83, "below_conduction_band_eV": 6.62}, {"charges": "+1/0", "above_valence_band_eV": 2.72, "below_conduction_band_eV": 5.74}]}, "structure": {"cell": {"a": 5.924, "b": 5.942, "c": 15.027, "alpha": 90.99, "beta": 89.56, "gamma": 119.13}, "sites": [["K", "1a", 0, 0, 0], ["K", "1a", 0.092, 0.0808, 0.4989], ["K", "1a", 0.4081, 0.7124, 0.1714], ["K", "1a", 0.6388, 0.3052, 0.8316], ["K", "1a", 0.7844, 0.4251, 0.3357], ["Na", "1a", 0.3369, 0.6683, 0.6787], ["Na", "1a", 0.705, 0.3585, 0.082], ["Na", "1a", 0.725, 0.3771, 0.5894], ["Mo", "1a", 0.0089, 1.0139, 0.7227], ["Mo", "1a", 0.0715, 0.0484, 0.2226], ["Mo", "1a", 0.3383, 0.6676, 0.9411], ["Mo", "1a", 0.4262, 0.7346, 0.4535], ["O", "1a", 0.0015, 0.5327, 0.9578], ["O", "1a", 0.0516, 0.1085, 0.8353], ["O", "1a", 0.1559, 0.5929, 0.5263], ["O", "1a", 0.3021, 0.225, 0.6675], ["O", "1a", 0.3169, 0.6342, 0.3435], ["O", "1a", 0.4117, 0.202, 0.2104], ["O", "1a", 0.4311, 0.7103, 0.8283], ["O", "1a", 0.4519, 0.4808, 0.9964], ["O", "1a", 0.4876, 0.973, -0.0041], ["O", "1a", 0.5732, 0.0733, 0.4673], ["O", "1a", 0.6389, 0.6221, 0.4865], ["O", "1a", 0.7585, 0.0526, 0.6735], ["O", "1a", 0.9464, 0.6915, 0.7081], ["O", "1a", 0.9367, 0.7466, 0.1657], ["O", "1a", 0.9529, 0.2314, 0.1678], ["O", "1a", 0.9652, 0.994, 0.3335]], "relaxed_in": "r²SCAN", "starting_structure": "a calculated one from the Materials Project"}, "ground_state": {"method": "r²SCAN", "program": "our DFT code", "energy_above_hull_meV_per_atom": 6, "magnetic_order": "none"}, "notes_on_the_results": {"notes": ["Charges from +2 to −2 were calculated, in a supercell of 84 atoms whose images lie 10.2 Å apart. There, at one mean-value k-point, away from Γ, VASP relaxed 19 defect structures with PBEsol, and then, with r²SCAN, the best at each charge that the defect held. A relaxation stops, often at its first step in the second functional, once it is predicted to gain under 4 meV more in the first or 8 meV in the second, and that gain is counted. One that runs out of steps may have up to 50 meV left. The size correction (after Kumagai and Oba) uses a static permittivity of 6.0 to 8.2 by axis. Of three sites it is on the one that is lowest at a charge of 0, by 0.23 and 0.44 eV in PBEsol. Its other charges were started only there, and on another site its levels may differ.", "As the Fermi level rises through the gap, the defect's charge goes from +2 to +1, then 0. (+2/+1) lies 1.83 eV above the valence-band top and 6.62 eV below the conduction-band bottom. (+1/0) lies 2.72 eV above the valence-band top and 5.74 eV below the conduction-band bottom. No negative state was found to be stable in the gap.", "Counting from the valence-band top, the study from r²SCAN's energies, in HSE06's gap of 5.9 eV, has (+1/0) at 1.14 eV. That puts (+1/0) 4.74 eV below HSE06's conduction-band bottom. That study's energy at a charge of +1 isn't plain r²SCAN's, whose self-interaction tends to spread a carrier. The trapped hole's energy is taken from its orbital, as calculated in the same structure without that carrier.", "At a charge of 0, it has 6 O at 2.56 to 3.11 Å, where Na had 5 O at 2.30 to 2.54 Å. At a charge of +1, with one unpaired electron and 78% of the atoms' spin on two O, it has 6 O at 2.57 to 3.03 Å, where Na had 5 O at 2.30 to 2.54 Å, and lies 0.4 Å off the site, and 3 O atoms have moved 0.7 to 0.8 Å off their sites. At a charge of +2, it has 6 O at 2.63 to 2.85 Å, where Na had 5 O at 2.30 to 2.54 Å, and lies 0.4 Å off the site, and one O atom has moved 1.8 Å off its site, and two O have formed a bond of 1.49 Å.", "At a charge of +2, DD-RSH-CAM leaves a force of 2.8 eV/Å, net of any in the perfect cell, on an atom, so that state might gain up to some tenths of an eV by relaxing. With self-interaction taken out, the study in r²SCAN traps a hole 1.14 eV from the valence-band top, at a charge of +1. Methods can differ by half an eV or more on such a carrier, even on one structure.", "In the study in r²SCAN, the last hole at a charge of +2 is bound hardly more deeply, if at all, than one that traps itself in the perfect crystal, which gains 0.97 eV with its self-interaction avoided. So it may belong or pass to the host, and that charge may not be stable.", "The remaining notes are on the crystal's structure and ground state.", "The crystal's relaxation moved far from the starting structure."], "on_the_method": {"known_error": "This sort of defect wasn't checked systematically, but donors' levels deeper than 0.1 eV were 0.4 eV from measured ones on average, and anion vacancies' 0.2 eV."}}, "run_times": {"this_property": ["Our DFT code, r²SCAN DFPT permittivity and Born charges with their ground state (28 atoms, 24 k-points, further k-points of its own for the field's response): 16 s on 16 vCPUs (AMD EPYC).", "Our DFT code, RPA@r²SCAN dielectric matrix at one q-point with its ground state (28 atoms, 4 k-points, 1,927 empty bands, 150 eV screening cutoff): 2.5 min on 16 vCPUs (AMD EPYC).", "Our DFT code, DD-RSH-CAM single point (28 atoms, 12 k-points): 3.9 min on 16 vCPUs (Intel Xeon).", "Our DFT code, DD-RSH-CAM's screened stand-in single point with band energies (28 atoms, 12 k-points, bands at 3 k-points): 7.7 min on 16 vCPUs (Intel Xeon).", "Our DFT code, r²SCAN single point (28 atoms, 24 k-points): 16 s on 16 vCPUs (Intel Xeon).", "Our DFT code, HSE06 single point with band energies (28 atoms, 12 k-points, bands at 3 k-points): 3.5 min on 16 vCPUs (Intel Xeon).", "Our DFT code, r²SCAN single point with band energies (28 atoms, 50 k-points, bands at 4 k-points): 12 s on 16 vCPUs (AMD EPYC).", "Our DFT code, r²SCAN DFPT Γ-point phonons, permittivity and Born charges with their ground state (28 atoms, 24 k-points, further k-points of its own for the field's response): 89 s on 16 vCPUs (AMD EPYC).", "pydefect, finite-size charge corrections, 22 runs: 2 to 8 s each on 4 vCPUs, summing to 65 s.", "Its runs, timed or not, include those on the perfect crystal, and the semilocal search for the defect's structures."]}}